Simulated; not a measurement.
{"formula": "MgPd5As2", "space_group": "C2/m", "property": "orbital make-up of the electronic states", "method": {"name": "r²SCAN, with Löwdin's projections of the states", "program": "our DFT code", "known_error": "In our tests on 61 crystals, our DFT code and VASP agreed within 0.05 eV on a centre and 1 point on a share nine times in ten, but another choice of orbitals often changes a share by 10 to 60% of itself, and typically moves a centre by 0.1 eV, or by 0.3 for an early metal's d and 0.7 for a metal's p."}, "notes": ["Our DFT code projects the states on free atoms' orbitals, made orthogonal by Löwdin's method, and our own script averages over energy, so counts and shares are approximate.", "A shell's centre is the mean energy of the middle 80% of its filled states, over all its element's atoms, and its marks are the means around their 10% and 90% points. Its count includes its share of the bonds, so a formally empty shell has one too.", "Energies are from the Fermi level, and states are counted down to −12 eV, or −17 for As 4s and As 4p. A shell may have gaps between its marks, so its centre is a mean and needn't be a level. Weight in a distant band can pull a mark far out, and the centre too.", "Densities of states are of both spins, and are converged to about 5%, except beside narrow peaks and in dips. Those at the Fermi level are averaged over about 0.1 eV, so beside a steep edge they take in its tail.", "The rest of the states lies in shells that aren't named, such as most elements' outer s, or in no orbital, as between the atoms. Most metals' empty p shells aren't projected on, so their neighbours' counts and shares take in part of that weight."], "values": {"filled_shells": {"Pd 4d": {"electrons_per_atom": 9.3, "centre_eV": -3.06, "lower_mark_eV": -5.1, "upper_mark_eV": -1.3}, "As 4s": {"electrons_per_atom": 1.7, "centre_eV": -11.67, "lower_mark_eV": -13.0, "upper_mark_eV": -3.3}, "As 4p": {"electrons_per_atom": 3.5, "centre_eV": -4.6, "lower_mark_eV": -6.6, "upper_mark_eV": -0.8}}, "states_at_the_fermi_level_per_eV_per_atom": 0.39, "mean_states_per_eV_per_atom_in_ranges_from_the_fermi_level": {"−1.5 to 0 eV": 0.66, "−0.3 to 0 eV": 0.4, "0 to 0.3 eV": 0.35, "0 to 1.5 eV": 0.36}, "shares_at_the_fermi_level_percent": {"Pd 4d": 48, "As 4p": 32, "As 4s": 5, "the rest": 16}, "states_at_the_fermi_level_per_eV_per_atom_of_its_element": {"Pd 4d": 0.29, "As 4s": 0.074, "As 4p": 0.49}}, "structure": {"cell": {"a": 8.732, "b": 4.32, "c": 7.113, "beta": 110.17}, "sites": [["Mg", "2a", 0, 0, 0], ["Pd", "2c", 0, 0, 0.5], ["Pd", "4i", 0.2634, 0, 0.3452], ["Pd", "4i", 0.3161, 0, 0.9409], ["As", "4i", 0.4635, 0, 0.7032]], "relaxed_in": "r²SCAN", "starting_structure": "a calculated one from the Alexandria database"}, "ground_state": {"method": "r²SCAN", "program": "our DFT code", "energy_above_hull_meV_per_atom": 102, "magnetic_order": "none"}, "notes_on_the_results": {"notes": ["Within 1.5 eV of the Fermi level the density of states, per eV and atom and averaged over about 0.1 eV, is highest (1.20) at −1.45 eV. Within 1.5 eV of the Fermi level it is lowest (0.30) at +0.30 eV."]}, "run_times": {"this_property": ["Our DFT code, r²SCAN single point with density of states (8 atoms, 486 k-points, 2,890-point k-mesh for the density of states): 42 s on 16 vCPUs (Intel Xeon)."]}}